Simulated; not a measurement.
{"defect": "a dangling bond on N, backed by two Si", "passivant": "S in place of the N", "place": "4.5 Å into the amorphous Si₄O₅N₂ from interface 2, Si(001) under Si₄O₅N₂", "stack": "Si₄O₅N₂ on Si(001)", "series": ["one dangling bond's passivants (at H144, a dangling bond on N, backed by two Si) in a stack of Si₄O₅N₂ on Si(001), by the passivant", "S in place of the N on the dangling bonds in a stack of Si₄O₅N₂ on Si(001)"], "model": "The clean cell has 236 atoms and is 11.5 × 11.5 Å in the plane. It repeats 18 Å of Si and 11 Å of amorphous Si₄O₅N₂, with no vacuum. In the plane the Si has r²SCAN's lattice constant (a = 5.444 Å). The film is one small, fully bonded network of about 2.4 g/cm³, which stands in for the glass. The channel's atoms with one, two and three bonds to O or N number 4, 4 and 1 at interface 1, and 4, 5 and 3 at interface 2. The cell is one of 48 networks that were annealed by switching bonds under a model of springs, with six H atoms on chosen sorts of site. The learned potential PET-MAD relaxed the lowest, and r²SCAN chose among eight for a low energy, a clean gap, a small field in the channel and a usual density. The cell was aged until 47 anneals and pushes with PET-MAD proposed nothing that r²SCAN put 0.01 eV lower. r²SCAN then relaxed its atoms and its period. A real interface has many local structures, and this is only one.", "method": "Plane-wave PAW DFT in our DFT code, with waves that fade out about a cutoff of 510 eV and end at 561, the one k-point (¼, ¼, ¼) and 0.01 eV of Gaussian smearing. The meta-GGA r²SCAN and the screened hybrid HSE06 each relaxed all the atoms, at a fixed lattice. The learned potential PET-MAD, which knows no charge, relaxed 11 starts of the bare defect and 14 with the passivant, and proposed their forms. Rough neutral single points, and then the relaxed states' orbitals, suggested which charges could be stable with the Fermi level between about -1.6 and 2.7 eV on HSE06's scale below. No charge past ±4 was tried, nor past ±2 in a cell that differs from the clean one only by an O atom or an added H. r²SCAN relaxed the likeliest forms, and any that were built by rule, with the charge +1, 0 or −1 when bare and 0 with the passivant. HSE06 relaxed the lowest of them, and further starts. Each charge's lowest state was then solved again with a free spin and a search for lower electronic states. A charge counts only if it stays at the defect, and its periodic images are removed by this study's own solution of Komsa and Pasquarello's model for layered dielectrics. The single points are only of the charges that HSE06 holds. So small a cell can't show a shallow level. A layer's band edges are calculated apart, in the same functional on a k-mesh, and lined up by the potential at its inner atoms. They are the bulk material's, and lack a thin layer's confinement, though a monolayer's are those of the lone sheet. A crystal's have r²SCAN's shift from spin–orbit coupling, which nothing else has, and a glass's lie in the tails of its bands. No energy has vibrations or temperature.", "known_errors": "Against 10 measured activation energies of H₂'s reaction with dangling bonds and of the H's loss, with zero-point terms, HSE06 was 0.35 eV off on average (16% of their size). That missed our marks, but beat predicting no change between like cases. The others' mean misses were: HISS 0.36 eV (17%), r²SCAN 0.39 eV (18%). At the Si and Ge of a channel, its barriers counted from H₂ in the gas were on average 0.33 eV too low (21%), and its energies to free an H atom 0.48 eV too high (18%). Some of the measured barriers count from H₂ dissolved in the oxide, which could move that first error by 0.1 eV (6%) either way. Those are all in Si, SiGe, SiC or SiO₂, and no other material's, passivant's or step's energy was checked. r²SCAN's anharmonic X–H stretches were on average 2.6% from 12 measured ones, some of them on free surfaces. That failed our check, as it did no better between like cases than predicting no change. Against 10 measured levels of dangling bonds at Si and SiC under SiO₂, HSE06 was 0.58 eV off on average (28% of the gap). That failed our check, as it did no better between like cases than predicting no change. On Si its +1/0 levels were on average 0.31 eV too low (28%), and its 0/−1 levels 0.13 eV too high (12%). On SiC those of a C adatom over a second-layer C, which may not be the measured centre, were 2.01 eV too high (62%). Against 46 measured levels of main-group defects in bulk crystals, placed in the middle of such stacks' channels, HSE06 gave a value for 43, and was 0.13 eV off on average (7% of the gap). That missed our marks, but beat predicting no change between like cases. Against 24 measured levels of transition metals placed likewise, HSE06 was 0.18 eV off on average (13% of the gap). That passed our check. Against 9 measured levels in insulators, which are less surely assigned, HSE06 gave a value for 7, and was 0.54 eV off on average (8% of the insulator's calculated gap), mostly too low. That missed our marks, but beat predicting no change between like cases. Against 36 measured valence offsets at insulators, HSE06 was 0.73 eV off on average (36% of their size), mostly too low. That missed our marks, but beat predicting no change between like cases. HSE06's isotropic hyperfine couplings were a median of 22% from 9 measured ones. That missed our marks, but beat predicting no change between like cases. A 4×4 k-mesh moved r²SCAN's formation energies of seven defects by up to 0.03 eV (about 1%) in a stack on Si that is 12 Å wide, and a Si vacancy's by 0.18 eV (about 5%) in one of 11 Å. The search for forms had one round unless the method says two, and it can miss a lower one, above all in a glass. After one round, a harder search put some charge over 0.1 eV lower in r²SCAN in 18 of 70 random defects, by 0.55 eV on average (19% of those formation energies) and up to 1.3. After two, a third round did so in 8 of 50 others, by 0.47 eV on average (23% of those formation energies) and up to 1.0. A state with fewer than two unpaired electrons had our DFT code's light search for lower electronic states, and its standard one lowered none of 180 such states. In 139 defects, VASP's r²SCAN levels on the same structures differed by 0.02 eV on average (0.8% of the first layer's HSE06 gap). In 73 cases drawn at random, a wider search from another seed found a passivated form over 0.1 eV lower in r²SCAN for 21, by up to 3.44 eV (74% of its binding energy). In 69 cases, VASP's r²SCAN binding energy on the same structures differed by 0.03 eV on average (0.5%).", "notes": ["Bare: The defect may have further levels in its own layer's wider gap, since a charge whose orbital lies in the bands of Si can't be kept on it here.", "Bare: At a level outside the gap of Si, one of the two charges would in time give its carrier to those bands. It stays at the defect here, since this thin cell's gap is wider or its own atoms hold it.", "With the passivant: No other charge was run, as no form had an orbital at the defect that could take one in that range. This cell can't show a shallow level.", "With the passivant: The defect may have further levels in its own layer's wider gap, since a charge whose orbital lies in the bands of Si can't be kept on it here."], "conventions": "Edges, levels and orbitals count from each functional's own valence edge of Si, where that layer comes nearest to the bare defect. A built-in field makes that edge vary with depth, which moves any energy that changes the charge. A binding energy is what it takes to remove the passivant, and a reaction energy is negative where passivation gives energy off. A solid element has its r²SCAN structure, a dense k-mesh, and no spin unless it's Cr, Mn, Fe, Co or Ni. An energy at an edge or at mid-gap has the Fermi level there in Si, and each defect in its lowest held charge. Atoms keep their numbers in the clean stack, added ones follow those, and z runs across the layers. Each near atom is at its periodic image nearest the defect, so a bond may cross the cell's edge. An IAO charge is an atom's charge in our DFT code's intrinsic atomic orbitals.", "band_edges_eV": {"HSE06": {"Si": {"valence": 0.0, "conduction": 1.13}, "amorphous Si₄O₅N₂": {"valence": -2.35, "conduction": 3.65}}, "HISS": {"Si": {"valence": 0.0, "conduction": 1.41}, "amorphous Si₄O₅N₂": {"valence": -2.69, "conduction": 4.18}}, "TASK": {"Si": {"valence": 0.0, "conduction": 1.0}, "amorphous Si₄O₅N₂": {"valence": -2.26, "conduction": 4.36}}, "r²SCAN": {"Si": {"valence": 0.0, "conduction": 0.76}, "amorphous Si₄O₅N₂": {"valence": -1.95, "conduction": 3.08}}, "G₀W₀ from HSE06, in the bulk crystal, on HSE06's scale, with no like correction to the defect's levels": {"known_error": "G₀W₀'s edges aren't shown to be better than the hybrids'. It has no vertex terms or vibrations, its gap of Si is 1.41 eV, or 26% over the 1.12 measured at room temperature, and a start from r²SCAN made seven crystals' gaps 6 to 15% narrower.", "Si": {"valence": -0.55, "conduction": 0.86}}}, "reaction_energy_at_mid-gap_eV": {"exchanging atoms with orthorhombic S₈ and N₂ molecules": {"HSE06": -1.11, "HISS": -1.21, "r²SCAN": -0.88}}, "effect on the gap of Si": {"bare, it has the charge −1 across the gap, as a fixed charge or an ionised acceptor; with the passivant, it is neutral across the gap": ["HSE06", "HISS", "r²SCAN"]}, "lowest_held_charges_as_the_Fermi_level_rises_through_that_gap": {"bare": {"HSE06": ["−1"], "HISS": ["−1"], "TASK": ["−1"], "r²SCAN": ["−1"]}, "passivated": {"HSE06": ["0"], "HISS": ["0"], "r²SCAN": ["0"]}}, "charge_transition_levels_eV": {"bare": {"0/−1": {"HSE06": -0.35, "HISS": -0.05, "TASK": -0.77}}, "passivated": "No deep level was found."}, "agreement_of_the_functionals": {"all_give_the_reaction_with_the_elements_one_sign": true, "all_give_one_effect_on_the_gap": true}, "bare_at_mid-gap_in_HSE06": [{"charge": "−1", "net_spin_moment_mu_B": 0, "atoms": [{"atom": "N143", "bonds_angstrom": {"Si173": 1.626, "Si159": 1.638}, "bond_angles_degrees": [125.2], "iao_charge": -1.2, "iao_charge_in_the_clean_stack": -1.07}], "largest_move_of_a_host_atom_angstrom": {"within 5 Å": 0.16, "beyond": 0.04}, "localised_orbitals": [{"eV": -1.07, "spin": "both", "filling": 1.0, "share_on_the_near_atoms": 0.86, "largest_shares": {"N143": 0.58, "N133": 0.09}}, {"eV": -0.7, "spin": "both", "filling": 1.0, "share_on_the_near_atoms": 0.34, "largest_shares": {"N143": 0.25}}, {"eV": -0.69, "spin": "both", "filling": 1.0, "share_on_the_near_atoms": 0.6, "largest_shares": {"N143": 0.43}}], "included_correction_for_periodic_images_eV": 0.16}], "passivated_in_HSE06": [{"charge": "0", "net_spin_moment_mu_B": 0, "atoms": [{"atom": "S237", "bonds_angstrom": {"Si173": 2.119, "Si159": 2.122}, "bond_angles_degrees": [101.7], "iao_charge": -0.44}], "new_bonds_angstrom": {"Si159–S237": 2.12, "Si173–S237": 2.12}, "largest_move_of_a_host_atom_angstrom": {"within 5 Å": 0.29, "beyond": 0.12}, "localised_orbitals": [{"eV": -2.42, "spin": "both", "filling": 1.0, "share_on_the_near_atoms": 0.49, "largest_shares": {"S237": 0.33, "N145": 0.09}}], "included_correction_for_periodic_images_eV": 0.0, "near_atoms_angstrom": {"S237": [0.0, 0.0, 0.0], "Si173": [-1.82, 1.01, -0.39], "Si159": [0.26, 0.35, 2.08], "N135": [-2.05, 0.73, -2.07], "O208": [0.64, 1.9, 2.25], "O228": [1.39, -0.65, 2.62], "O235": [-3.07, 0.37, 0.42], "N133": [-1.16, 0.03, 2.98], "O204": [-1.94, 2.59, 0.0], "O191": [0.09, -0.9, -3.12], "Si176": [-0.78, 0.51, -3.25], "O194": [2.04, 2.87, 0.35], "O210": [-1.75, -2.45, 1.99], "O217": [3.44, 0.8, 1.38], "Si166": [1.02, 3.32, 1.55], "O192": [-2.61, -2.76, -0.43], "O206": [0.14, 1.91, -3.38]}}], "run_times": ["r²SCAN relaxation in our DFT code, 8 runs (235 to 236 atoms): 59 to 308 s each on 16 vCPUs (AMD EPYC, Intel Xeon).", "search of the defect's forms with the learned potential PET-MAD, 2 runs (235 atoms): 127 to 167 s each on 16 vCPUs (AMD EPYC, Intel Xeon).", "r²SCAN single point with a search for lower states in our DFT code, 3 runs (235 to 236 atoms): 88 to 220 s each on 16 vCPUs (AMD EPYC, Intel Xeon).", "r²SCAN rough single points on the proposed forms in our DFT code, 3 runs (235 atoms): 45 to 147 s each on 16 vCPUs (AMD EPYC, Intel Xeon).", "HSE06 relaxation in our DFT code, 3 runs (235 to 236 atoms): 182 to 245 s each on 16 vCPUs (AMD EPYC).", "HSE06 single point with a search for lower states in our DFT code, 3 runs (235 to 236 atoms): 29 to 37 s each on one H200.", "HSE06 relaxation in our DFT code, 2 runs (235 atoms): 26 to 32 s each on one H200.", "HISS single point with a search for lower states in our DFT code, 3 runs (235 to 236 atoms): 45 to 62 s each on one H200.", "TASK single point with a search for lower states in our DFT code, 3 runs (235 to 236 atoms): 90 to 599 s each on 16 vCPUs (AMD EPYC).", "HSE06 single point with a search for lower states in our DFT code (235 atoms): 443 s on 32 vCPUs (AMD EPYC).", "HISS single point with a search for lower states in our DFT code (235 atoms): 1,105 s on 32 vCPUs (AMD EPYC 9755)."]}